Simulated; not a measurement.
{"material": "amorphous Hf₆₂Y₃₈ oxide", "family": "amorphous high-κ oxides", "design": {"base": "Hf", "second": "Y", "second_percent": 38, "third": null, "third_percent": 0, "fourth": null, "fourth_percent": 0, "nitrogen": 0}, "nominal_atomic_percent": {"Hf": 22.06, "O": 64.41, "Y": 13.52}, "method": "One cell of this glass, which learned potentials quenched from the melt and DFT then relaxed. One cell's values scatter about the glass's. Springs kept the hot anions from pairing. So fast a quench leaves more disorder than a real glass has, and the composition may really crystallise or unmix. VASP then calculated the cells in r²SCAN+rVV10 at one k-point, without spin. A cell counts as relaxed if no force is over 0.15 eV/Å. A learned potential proposes how the ions follow a strain or a field, and directions in which it slides are pinned. That can leave one cell's modulus a fifth too high. The moduli are Voigt's averages, an upper bound. Neighbours are counted within 1.32 times the cation's usual distance to its three nearest anions, and their means are over the cations. The mean bond length averages each kind of bond's median. The formation energy is from the elements' crystals and molecules, whose runs had their own cutoff and k-meshes, with no correction. The electrons' responses are plain r²SCAN's. The spectrum is of independent electrons on a finer mesh, with the empty bands raised by HSE06's shift. Tauc's line is fitted where α is 30,000 to 200,000 per cm, and no gap is given where it ends well below the cells' lowest transitions. The index is at 633 nm, from ε∞ in a finite field, with that spectrum's dispersion.", "check_against_measurements": {"summary": "Against measurements on dense films and bulk glasses of oxides and oxynitrides, this method's mean error, and its root-mean-square error in a change, were: density 1% low and 5% (45 cases); Young's modulus 18% low and 21% (29 cases); index 1% high and 3% (34 cases); dielectric constant κ 3% low and 37% (76 cases); Tauc gap 13% low and 23% (31 cases, and 1 with no value). Over amorphous materials of all sorts, they were 1% high and 2% for 50 bond lengths, and 1% high and 13% for 53 coordination numbers. No formation energy or thermal conductivity was compared.", "properties": {"density": {"bar": "met", "least_change_taken_as_resolved": "12%"}, "Young's modulus": {"bar": "missed, with an error in a change of 21% (23% among films), against a bar of 11% and 64% for predicting no change", "least_change_taken_as_resolved": "26%"}, "refractive index": {"bar": "missed, with an error in a change of 4.1% among films, against a bar of 3.5% and 19% for predicting no change", "least_change_taken_as_resolved": "7%"}, "dielectric constant κ": {"bar": "missed, with an error in a change of 37% (45% among films), against a bar of 15% and 90% for predicting no change", "least_change_taken_as_resolved": "57%"}, "Tauc gap": {"bar": "missed, with an error in a change of 23%, against a bar of 9% and 39% for predicting no change", "least_change_taken_as_resolved": "26%"}, "mean bond length": {"bar": "missed, with an error in a change of 2.7% among films, against a bar of 2% and 22% for predicting no change", "least_change_taken_as_resolved": "4%"}, "mean coordination number": {"bar": "missed, with an error in a change of 13% (15% among films), against a bar of 10% and 69% for predicting no change", "least_change_taken_as_resolved": "17%"}}}, "atoms_in_the_cell": {"Hf": 23, "O": 67, "Y": 14}, "density_g_per_cm3": 7.82, "youngs_modulus_gpa": 147.463, "mean_coordination": 6.297, "mean_bond_length_angstrom": 2.182, "formation_energy_ev_per_atom": -3.796, "static_dielectric_constant": 17.797, "refractive_index": 2.043, "tauc_gap_ev": 5.624, "bulk_modulus_gpa": 134.855, "shear_modulus_gpa": 55.952, "electronic_dielectric_constant": 4.055, "hse06_gap_between_levels_at_gamma_ev": 5.555, "failures": [], "structure_from_the_learned_potential": {"cubic_cell_side_angstrom": 11.116, "positions_angstrom": {"Hf": [[1.17, 7.261, 10.744], [0.937, 9.932, 8.935], [1.049, 10.209, 1.607], [9.372, 6.846, 9.176], [1.972, 6.703, 2.734], [7.596, 3.925, 9.234], [0.472, 6.994, 6.194], [3.514, 7.215, 5.437], [6.954, 10.275, 1.439], [6.735, 4.121, 2.19], [3.259, 2.23, 2.265], [9.062, 10.002, 6.859], [5.547, 2.029, 10.898], [0.927, 3.206, 5.276], [7.202, 9.534, 9.503], [3.966, 4.087, 7.956], [3.689, 9.867, 3.36], [3.085, 4.626, 10.95], [4.33, 4.093, 4.727], [0.758, 10.419, 5.315], [9.996, 5.311, 3.714], [1.734, 1.631, 10.719], [9.085, 9.316, 3.799]], "O": [[4.272, 5.483, 9.487], [9.667, 7.312, 3.463], [9.942, 11.031, 5.123], [3.718, 1.25, 0.295], [7.753, 8.582, 2.382], [8.04, 11.031, 3.048], [7.265, 5.941, 8.682], [0.386, 5.282, 5.143], [10.31, 6.581, 11.062], [10.443, 6.079, 7.609], [3.825, 7.776, 3.11], [9.441, 4.638, 9.648], [11.085, 8.149, 9.249], [1.669, 10.155, 7.072], [7.782, 2.737, 3.289], [8.256, 10.507, 10.993], [1.564, 7.647, 4.514], [10.574, 8.77, 5.91], [5.647, 7.461, 5.442], [3.091, 9.896, 1.385], [5.821, 9.078, 0.163], [7.278, 1.29, 5.66], [9.8, 2.207, 0.872], [10.445, 3.144, 3.968], [4.59, 5.373, 6.447], [10.573, 2.994, 6.685], [3.764, 9.253, 5.353], [10.379, 10.282, 2.511], [5.142, 2.983, 3.234], [4.484, 2.756, 6.41], [2.441, 0.338, 9.218], [8.837, 4.887, 2.032], [1.376, 1.211, 5.522], [3.952, 0.752, 3.425], [3.173, 5.626, 4.152], [0.974, 8.109, 1.482], [2.813, 3.123, 9.428], [2.816, 6.363, 0.823], [8.574, 8.453, 8.111], [1.654, 10.189, 3.596], [1.527, 1.094, 1.707], [7.268, 3.76, 7.142], [6.024, 5.197, 3.933], [8.107, 2.022, 9.007], [1.832, 3.365, 0.848], [0.479, 5.407, 2.325], [6.494, 6.144, 1.348], [2.58, 3.174, 3.937], [0.485, 10.923, 10.796], [7.92, 7.734, 10.463], [7.366, 10.619, 7.774], [5.679, 9.855, 3.105], [5.795, 0.303, 9.819], [4.496, 3.606, 0.946], [2.25, 6.976, 6.974], [2.111, 3.735, 6.945], [2.341, 8.751, 9.967], [0.16, 2.503, 9.822], [4.737, 0.113, 7.011], [6.987, 3.583, 0.107], [8.586, 5.164, 5.133], [10.287, 10.81, 8.307], [6.263, 1.061, 1.408], [5.606, 8.56, 8.689], [5.492, 3.078, 9.034], [7.816, 9.245, 5.38], [1.264, 5.332, 10.071]], "Y": [[5.925, 7.396, 3.174], [9.601, 0.996, 10.145], [10.697, 4.197, 0.517], [6.906, 5.814, 6.37], [9.649, 1.407, 2.784], [3.99, 10.172, 10.506], [5.827, 6.876, 10.265], [2.895, 1.038, 7.142], [6.322, 1.509, 7.581], [8.658, 2.972, 5.603], [0.302, 4.115, 8.339], [5.737, 9.41, 6.535], [8.68, 6.971, 1.3], [6.231, 1.088, 3.787]]}}, "structure_relaxed_by_dft": {"cubic_cell_side_angstrom": 11.089, "positions_angstrom": {"Hf": [[1.169, 7.236, 10.707], [0.934, 9.9, 8.91], [1.051, 10.178, 1.602], [9.337, 6.834, 9.142], [1.968, 6.693, 2.718], [7.568, 3.924, 9.206], [0.44, 6.993, 6.16], [3.485, 7.193, 5.435], [6.947, 10.256, 1.449], [6.727, 4.107, 2.189], [3.254, 2.231, 2.255], [9.019, 10.033, 6.832], [5.534, 2.025, 10.872], [0.939, 3.205, 5.254], [7.193, 9.507, 9.485], [3.956, 4.082, 7.931], [3.68, 9.845, 3.348], [3.074, 4.609, 10.911], [4.328, 4.087, 4.716], [0.747, 10.404, 5.289], [9.978, 5.271, 3.696], [1.733, 1.619, 10.696], [9.073, 9.275, 3.813]], "O": [[4.257, 5.471, 9.453], [9.658, 7.275, 3.465], [9.907, 11.052, 5.122], [3.71, 1.248, 0.289], [7.749, 8.56, 2.383], [8.028, 11.001, 3.05], [7.238, 5.931, 8.66], [0.401, 5.265, 5.127], [10.292, 6.566, 11.025], [10.381, 6.065, 7.562], [3.811, 7.759, 3.104], [9.418, 4.632, 9.617], [11.052, 8.124, 9.209], [1.644, 10.123, 7.043], [7.768, 2.723, 3.307], [8.251, 10.471, 10.973], [1.555, 7.633, 4.506], [10.503, 8.768, 5.841], [5.619, 7.445, 5.436], [3.088, 9.872, 1.369], [5.813, 9.051, 0.19], [7.285, 1.241, 5.665], [9.772, 2.192, 0.871], [10.431, 3.135, 3.947], [4.55, 5.376, 6.427], [10.554, 2.974, 6.664], [3.737, 9.232, 5.342], [10.363, 10.24, 2.532], [5.131, 2.983, 3.215], [4.495, 2.754, 6.389], [2.429, 0.33, 9.188], [8.811, 4.863, 2.023], [1.381, 1.209, 5.488], [3.944, 0.754, 3.421], [3.171, 5.614, 4.126], [0.964, 8.088, 1.468], [2.815, 3.104, 9.4], [2.821, 6.348, 0.816], [8.556, 8.457, 8.091], [1.653, 10.156, 3.577], [1.519, 1.093, 1.708], [7.243, 3.748, 7.116], [6.032, 5.184, 3.951], [8.085, 2.019, 8.982], [1.832, 3.353, 0.848], [0.485, 5.387, 2.305], [6.478, 6.128, 1.364], [2.581, 3.167, 3.932], [0.486, 10.889, 10.768], [7.897, 7.704, 10.44], [7.328, 10.595, 7.765], [5.676, 9.831, 3.115], [5.798, 0.301, 9.799], [4.489, 3.599, 0.933], [2.203, 6.953, 6.973], [2.112, 3.715, 6.92], [2.34, 8.717, 9.929], [0.163, 2.507, 9.802], [4.707, 0.112, 7.006], [6.974, 3.574, 0.112], [8.585, 5.143, 5.125], [10.263, 10.795, 8.287], [6.247, 1.066, 1.415], [5.571, 8.555, 8.699], [5.482, 3.082, 9.019], [7.778, 9.223, 5.371], [1.266, 5.308, 10.035]], "Y": [[5.92, 7.392, 3.185], [9.579, 0.995, 10.119], [10.68, 4.174, 0.505], [6.898, 5.802, 6.338], [9.64, 1.389, 2.783], [3.992, 10.133, 10.459], [5.793, 6.867, 10.271], [2.873, 1.048, 7.124], [6.298, 1.506, 7.567], [8.648, 2.939, 5.589], [0.285, 4.112, 8.307], [5.718, 9.388, 6.52], [8.674, 6.954, 1.3], [6.218, 1.077, 3.79]]}}, "run_times": ["melt and quench on the learned potential PET-MAD-S 1.6 (with VASP's single points, to correct its pressure), 6 runs (101 to 104 atoms): 4,313 to 11,421 s each on 4 vCPUs (AMD EPYC, Intel Xeon).", "r²SCAN+rVV10 relaxation in VASP, 6 runs (101 to 104 atoms): 445 to 922 s each on 16 vCPUs (AMD EPYC).", "r²SCAN response to a field in VASP, 4 runs (101 to 104 atoms): 2,056 to 3,438 s each on 16 vCPUs (AMD EPYC).", "r²SCAN+rVV10 force constants in VASP, 4 runs (101 to 104 atoms): 754 to 1,051 s each on 16 vCPUs (AMD EPYC).", "r²SCAN+rVV10 elastic constants in VASP, 6 runs (101 to 104 atoms): 792 to 2,114 s each on 16 vCPUs (AMD EPYC, Intel Xeon).", "HSE06 levels in VASP, 4 runs (101 to 104 atoms): 264 to 387 s each on 16 vCPUs (AMD EPYC).", "r²SCAN optical spectrum in VASP, 4 runs (101 to 104 atoms): 692 to 1,279 s each on 16 vCPUs (AMD EPYC)."]}